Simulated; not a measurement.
{"formula": "Mg2Ir5GeB2", "space_group": "P4/mbm", "property": "Bader charges", "method": {"name": "r²SCAN, with Bader's analysis of the density", "program": "our DFT code", "known_error": "In our tests on over 100 crystals, our DFT code's and VASP's mean charges of an element differed by 0.01 e in the median, and by about 0.3 e at most, in perchlorates, where our DFT code's match a calculation with all the electrons."}, "notes": ["A Bader charge is not an oxidation state: in a salt it's usually smaller, and in an alloy it also counts how the atoms share the space.", "Our own script averages the atoms' charges, and gives any maximum of the density on a bond between two like atoms of a non-metal or metalloid to those atoms.", "Electrons between the atoms, as in an electride, count as an atom's unless the density has a maximum there.", "The values leave out spin–orbit coupling."], "values": {"mean_charges_e": {"Mg": 1.67, "Ir": -0.83, "Ge": 0.56, "B": 0.13}, "mean_basin_volumes_Å3": {"Mg": 5.1, "Ir": 19.0, "Ge": 11.3, "B": 6.4}}, "structure": {"cell": {"a": 9.407, "c": 2.92}, "sites": [["Mg", "4g", 0.175, 0.675, 0], ["Ir", "2c", 0, 0.5, 0.5], ["Ir", "8j", 0.0727, 0.213, 0.5], ["Ge", "2a", 0, 0, 0], ["B", "4g", 0.375, 0.875, 0]], "relaxed_in": "r²SCAN", "starting_structure": "a calculated one from the Materials Project"}, "ground_state": {"method": "r²SCAN", "program": "our DFT code", "energy_above_hull_meV_per_atom": 0, "magnetic_order": "none"}, "run_times": {"this_property": ["Our DFT code, r²SCAN single point with Bader charges (20 atoms, 352 k-points): 24 s on 16 vCPUs (AMD EPYC)."]}}